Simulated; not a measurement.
{"formula": "MgCdZn2Te4", "space_group": "I-42m", "property": "point defect", "of": {"defect": "Yb on Cd's site"}, "method": {"name": "r²SCAN+rVV10 supercell at one k-point, searched from several starting structures in PBEsol, corrected for its size, and set against HSE06's band edges", "program": "VASP 6.6.1, with our DFT code for the band edges and the permittivity, and pydefect 0.10.1 for the correction", "known_error": "Levels of a 4f shell weren't checked against measurement, but in r²SCAN Eu's lay 1.1 and 2.9 eV nearer the valence band, in two crystals, than an empirical model of spectra puts them; formation energies were 0.5 eV off for Schottky and Frenkel pairs, nearly all in halides, and a like calculation of neutral oxygen vacancies was 0.8 eV off."}, "notes": ["Charges from +4 to −2 were calculated, in a supercell of 48 atoms whose images lie 11.7 Å apart. There, at one mean-value k-point, away from Γ, VASP relaxed 21 defect structures with PBEsol, and then, with r²SCAN+rVV10, the best at each charge that the defect held. A relaxation stops, often at its first step in the second functional, once it is predicted to gain under 4 meV more in the first or 8 meV in the second, and that gain is counted. One that runs out of steps may have up to 50 meV left. The size correction (after Kumagai and Oba) uses a static permittivity of 9.5 to 9.6 by axis.", "An electron that might trap itself beside it wasn't sought. Only the nearest neighbours are listed, so longer bonds may be left out.", "The remaining notes are on the crystal's structure and ground state.", "The gap in r²SCAN+rVV10 is typically 20 to 30% too narrow, by our tests.", "With spin–orbit coupling a gap in r²SCAN+rVV10 is usually too narrow, so it needn't be nearer the real one than the gap without."], "caution": "Some of these results are doubtful; see the notes after them.", "structure": {"cell": {"a": 6.249, "c": 12.684}, "sites": [["Mg", "2a", 0, 0, 0], ["Cd", "2b", 0, 0, 0.5], ["Zn", "4d", 0, 0.5, 0.25], ["Te", "8i", 0.2469, 0.2469, 0.134]], "relaxed_in": "r²SCAN+rVV10", "starting_structure": "a calculated one from the Alexandria database"}, "values": {"stable_charges": null, "transition_levels": null, "formation_energy_with_fermi_level_at_valence_band_top_eV": null, "formation_energy_with_fermi_level_in_mid_gap_eV": null}, "ground_state": {"method": "r²SCAN+rVV10", "program": "our DFT code", "energy_above_hull_meV_per_atom": 17, "magnetic_order": "none"}, "notes_on_the_results": {"notes": ["The band edges are HSE06's, by our DFT code, 2.2 eV apart. Aligned by the mean electrostatic potential, HSE06's valence-band top lies 0.25 eV below r²SCAN+rVV10's, and its conduction-band bottom 0.18 eV above r²SCAN+rVV10's, whose gap is 1.81 eV with the supercell's settings. These values leave out spin–orbit coupling, which narrows the ground state's gap by 0.27 eV. Unless it is said below, a deep level stays put while those edges move, so its depth changes by that edge's shift.", "The defect's levels aren't settled, since at a charge of +4, +3, +1 and 0 a run didn't finish or didn't settle.", "The study goes on without counting those runs of the defect, so none of the numbers below is settled. That leaves no calculated state at a charge of +4, +3 and 0, though one there may be stable. It may lie far lower, so any formation energy below may be far too high, and any charge beyond those that were calculated is a guess. As the Fermi level rises through the gap, the defect's charge goes from +1 to 0. (+1/0) isn't settled: at a charge of 0, a state that holds its electron may be missing. It isn't known whether the defect can turn negative.", "At a charge of +1, with one unpaired electron and 67% of the atoms' spin on one Yb, it has 4 Te at 2.92 Å, where Cd had 4 Te at 2.81 Å.", "Formation energy, not settled: 1.86 eV with the Fermi level in mid-gap (0.74 eV at the valence-band top and 2.96 eV or less at the conduction-band bottom), under the conditions of growth that favour the defect most, with chemical potentials, counted from the elements at 0 K, of −2.78 eV for Yb and −0.13 eV for Cd, in equilibrium with solid CdTe from the Materials Project and solid YbTe from the Materials Project. These energies put the crystal 17 meV per atom above its competing phases of other formulas, which is within the functional's error, so it is taken as level with them, which narrows the chemical potentials' range or fixes them.", "At a charge of +4, +3 and +1 at least one starting structure didn't settle, or rearranged the whole cell, and is left out. Where Yb has a partly filled d or f shell, its levels are less sure, since r²SCAN misplaces such a shell. Spin–orbit coupling is left out, though it is strong in the f shell of Yb."]}, "run_times": {"this_property": ["Our DFT code, r²SCAN single point, 2 runs (8 atoms): 4 s (36 k-points) and 11 s (147 k-points) on 4 vCPUs.", "Our DFT code, r²SCAN single point with band energies, 2 runs (8 atoms, 36 k-points): 6 s (bands at 17 k-points) and 15 s (bands at 39 k-points) on 4 vCPUs (AMD EPYC).", "Our DFT code, HSE06 single point with band energies (8 atoms, 75 k-points, bands at 3 k-points): 95 s on 16 vCPUs (AMD EPYC).", "Our DFT code, r²SCAN single point with band energies (8 atoms, 75 k-points, bands at 4 k-points): 10 s on 4 vCPUs (AMD EPYC).", "Our DFT code, r²SCAN DFPT Γ-point phonons, permittivity and Born charges with their ground state (8 atoms, 75 k-points, 6×6×6 k-mesh for the density and further k-points of its own for the field's response): 44 s on 16 vCPUs (AMD EPYC).", "pydefect, finite-size charge corrections, 16 runs: 2 to 4 s each on 4 vCPUs, summing to 38 s.", "Its runs, timed or not, include those on the perfect crystal, and any on an element, but not those behind its hull of competing phases."]}}